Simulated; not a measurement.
{"formula": "ScSi2", "space_group": "C2/m", "property": "electric field gradients and quadrupole couplings", "method": {"name": "r²SCAN", "program": "dft", "known_error": "In our tests on 74 crystals, 83 quadrupole couplings of various elements lay typically 10% from the measured ones, and within 25% four times in five, though small ones can be far off."}, "notes": ["The gradients are for atoms at rest. Vzz is the tensor's principal value of largest size. A coupling is the size of eQVzz/h, for the isotope's tabulated quadrupole moment Q (Stone, IAEA, INDC(NDS)-0833, 2021). A site's number counts its element's sites in the structure's order."], "caution": "Some of these results are doubtful; see the notes after them.", "values": {"sites": {"Sc": {"Vzz_1e21_V_per_m2": -1.55, "asymmetry": 0.64, "Vzz_axis": "towards a neighbouring Si", "isotope": "45Sc", "quadrupole_coupling_size_MHz": 8.24, "highest_NQR_line_MHz": 1.69}, "Si1": {"Vzz_1e21_V_per_m2": -2.35, "asymmetry": 0.39}, "Si2": {"Vzz_1e21_V_per_m2": -1.69, "asymmetry": 0.69}}}, "structure": {"cell": {"a": 9.714, "b": 3.782, "c": 5.874, "beta": 103.99}, "sites": [["Sc", "4i", 0.1701, 0, 0.2128], ["Si", "4i", 0.1075, 0, 0.6525], ["Si", "4i", 0.4436, 0, 0.1503]], "relaxed_in": "r²SCAN", "starting_structure": "a calculated one from the Alexandria database"}, "ground_state": {"method": "r²SCAN", "program": "dft", "energy_above_hull_meV_per_atom": 103, "magnetic_order": "none"}, "notes_on_the_results": {"notes": ["At Si1 and Si2, a coarser mesh of k-points may change the gradient by up to a quarter, or by 0.04 × 10²¹ V/m² where it is small.", "The remaining notes are on the crystal's structure and ground state.", "Another structure of this formula, one built by analogy with a form of ScGe₂, in space group Cmcm, lies 29 meV per atom below the crystal."]}, "run_times": {"this_property": ["r²SCAN single point with electric field gradients, 2 runs (6 atoms): 9 s (1,944 k-points) and 17 s (4,500 k-points) on 16 vCPUs (AMD EPYC)."]}}